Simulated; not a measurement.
{"formula": "RbCoNbS3", "space_group": "P2_1/m", "property": "band gap", "method": {"name": "HSE06, without phonons or spin–orbit coupling", "program": "dft", "known_error": "In our tests on 44 magnetic insulators of 3d metals, HSE06 missed the measured gap, mostly an edge of absorption, by 0.7 eV on average, and was usually too wide."}, "notes": ["Whether the gap is direct is judged in the zone of the magnetic cell, which is twice as large as the crystal's primitive cell and folds its bands.", "HSE06 can open a false gap in a magnetic chalcogenide, pnictide or intermetallic compound of V, Cr, Fe, Co or Ni that is really a metal, or make a real gap far too wide: in one of our tests three times the measured one.", "The remaining notes are on the crystal's structure and ground state.", "r²SCAN can give a metal moments that are too large, or that the real one lacks, and can choose the wrong order.", "r²SCAN puts the magnetic metals Cr, Fe and Co too low in energy beside many of their compounds, so this crystal's energy above the hull may be too high."], "caution": "The crystal's structure or ground state is in some doubt; see the notes after the results.", "structure": {"cell": {"a": 8.702, "b": 3.56, "c": 9.372, "beta": 116.22}, "sites": [["Rb", "2e", 0.2387, 0.25, 0.2554], ["Co", "2e", 0.0856, 0.25, 0.6074], ["Nb", "2e", 0.6984, 0.25, 0.1711], ["S", "2e", 0.1192, 0.25, 0.858], ["S", "2e", 0.5261, 0.25, 0.8624], ["S", "2e", 0.7902, 0.25, 0.4549]], "relaxed_in": "r²SCAN", "starting_structure": "a calculated one from the Alexandria database"}, "values": {"band_gap_eV": 0.94, "gap_type": "indirect", "least_direct_gap_eV": 1.17}, "ground_state": {"method": "r²SCAN", "program": "dft", "energy_above_hull_meV_per_atom": 30, "band_gap_eV": 0.0, "magnetic_order": "antiferromagnetic"}, "notes_on_the_results": {"notes": ["The structure was relaxed as a metal's, since r²SCAN leaves it no gap.", "The remaining notes are on the crystal's structure and ground state.", "The ground state's bands, in r²SCAN, touch or overlap only slightly, and that functional can close a real gap."]}, "run_times": {"this_property": ["HSE06 single point with band energies, 2 runs (24 atoms, 30 k-points, bands at 4 k-points, spin-polarised): 94 s to 1.8 min each on 32 vCPUs (Intel Xeon).", "PBEsol+U single point, 2 runs (24 atoms, 8 k-points, spin-polarised): 15 to 17 s each on 4 vCPUs (Intel Xeon).", "PBEsol+U search for the lowest filling of the orbitals (24 atoms, 8 k-points, spin-polarised, light settings): 5.1 min on 4 vCPUs (Intel Xeon).", "Together these used 2.2 vCPU-hours."]}}